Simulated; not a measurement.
{"formula": "Ca5Au4Ge", "space_group": "P4/mmm", "property": "electric field gradients and quadrupole couplings", "method": {"name": "r²SCAN", "program": "dft", "known_error": "These runs use's own PAW data, which differ from the ground state's."}, "notes": ["The gradients are for atoms at rest. Vzz is the tensor's principal value of largest size. A coupling is the size of eQVzz/h, for the isotope's tabulated quadrupole moment Q (Stone, IAEA, INDC(NDS)-0833, 2021). A site's number counts its element's sites in the structure's order.", "Spin–orbit coupling is left out, which can move the gradients at and beside Au. In our tests it moved some heavy elements' by next to nothing, and Bi's in Bi₂Se₃ by over half."], "caution": "Some of these results are doubtful; see the notes after them.", "values": {"sites": {"Ca1": {"Vzz_1e21_V_per_m2": -0.3, "asymmetry": 0.0, "isotope": "43Ca", "quadrupole_coupling_size_MHz": 0.298, "highest_NQR_line_MHz": 0.064}, "Ca2": {"Vzz_1e21_V_per_m2": -0.67, "asymmetry": 0.0, "isotope": "43Ca", "quadrupole_coupling_size_MHz": 0.658, "highest_NQR_line_MHz": 0.141}, "Ca3": {"Vzz_1e21_V_per_m2": -0.33, "asymmetry": 0.0, "isotope": "43Ca", "quadrupole_coupling_size_MHz": 0.33, "highest_NQR_line_MHz": 0.071}, "Au1": {"Vzz_1e21_V_per_m2": 5.94, "asymmetry": 0.0, "Vzz_axis": "along c", "isotope": "197Au", "quadrupole_coupling_size_MHz": 78.5, "highest_NQR_line_MHz": 39.3}, "Au2": {"Vzz_1e21_V_per_m2": 3.85, "asymmetry": 0.0, "Vzz_axis": "along c", "isotope": "197Au", "quadrupole_coupling_size_MHz": 51.0, "highest_NQR_line_MHz": 25.5}, "Ge": {"Vzz_1e21_V_per_m2": -7.88, "asymmetry": 0.0, "isotope": "73Ge", "quadrupole_coupling_size_MHz": 37.4, "highest_NQR_line_MHz": 6.23}}}, "structure": {"cell": {"a": 3.589, "c": 18.248}, "sites": [["Ca", "1a", 0, 0, 0], ["Ca", "2g", 0, 0, 0.199], ["Ca", "2g", 0, 0, 0.3991], ["Au", "2h", 0.5, 0.5, 0.0983], ["Au", "2h", 0.5, 0.5, 0.2974], ["Ge", "1d", 0.5, 0.5, 0.5]], "relaxed_in": "r²SCAN", "starting_structure": "a guess, made by putting other elements into a known structure and scaling its cell"}, "ground_state": {"method": "r²SCAN", "program": "dft", "energy_above_hull_meV_per_atom": 58, "magnetic_order": "none"}, "notes_on_the_results": {"notes": ["At Au2, a coarser mesh of k-points changes the gradient by 6%.", "By Löwdin's projections in the DFT code, Au1's d orbitals hold 9.71 electrons, and dxy + dx²−y² − (dxz + dyz)/2 − dz² is 0.00, with z along the axis of Vzz; Au2's d orbitals hold 9.71 electrons, and dxy + dx²−y² − (dxz + dyz)/2 − dz² is 0.00, with z along the axis of Vzz. These counts move charge from anions to cations, so they compare only between sites with like neighbours, and to about 0.03 electron. A positive imbalance makes Vzz more positive, but uneven p orbitals, which aren't counted, often outweigh it.", "The gradient at Au1 and Au2 is less sure than the known error says. Those of linear gold(I) were 11 to 38% too small, and those of square-planar gold(III) up to 1.9 mm/s off, most of all where the measured one is near zero.", "At Ca1, Ca2, Ca3 and Ge, a coarser mesh of k-points may change the gradient by up to a quarter, or by 0.04 × 10²¹ V/m² where it is small."]}, "run_times": {"this_property": ["r²SCAN single point with electric field gradients (10 atoms, 1,734 k-points): 89 s on 4 vCPUs (Intel Xeon).", "r²SCAN single point with electric field gradients on a coarser k-mesh as a check (10 atoms, 784 k-points): 77 s on 4 vCPUs (Intel Xeon).", "r²SCAN single point (10 atoms, 392 k-points): 31 s on 4 vCPUs (AMD EPYC).", "Together these used 13 vCPU-minutes."]}}